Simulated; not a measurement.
{"material": "amorphous Ge₄₀S₃₂Se₂₈", "nominal_atomic_percent": {"Ge": 40.0, "S": 32.0, "Se": 28.0}, "how_its_cells_were_made": "A learned potential (a NEP) cooled 6 melts of about 100 atoms (starting temperature 1200 K) at 0.7 K/ps, under 0.3 GPa, and another, PET-MAD, annealed them. VASP, in r²SCAN+rVV10 without spin, then relaxed each glass's atoms and volume at 0 K. The melts were cooled under a load, which was chosen to bring six trial glasses near their measured densities. So fast a quench leaves more disorder than a real glass has, and the composition may really crystallise or unmix.", "cell": "Number 2 of 6. One cell's values scatter about the glass's.", "atoms_in_the_cell": {"Ge": 40, "S": 32, "Se": 28}, "structure": {"method": "A learned potential's quench, last relaxed in r²SCAN+rVV10 by our DFT code.", "cubic_cell_side_angstrom": 13.848, "positions_angstrom": {"Ge": [[10.08, 0.98, 5.53], [7.01, 5.47, 2.4], [12.06, 3.71, 6.47], [2.96, 8.9, 0.78], [0.17, 7.08, 11.56], [13.43, 1.51, 0.01], [7.41, 8.66, 3.38], [9.89, 0.87, 9.83], [7.35, 12.55, 3.8], [11.77, 2.2, 12.1], [4.51, 11.76, 7.68], [2.33, 8.47, 8.99], [12.91, 12.76, 4.3], [13.44, 1.53, 6.63], [6.06, 12.01, 1.03], [11.83, 8.42, 1.94], [0.45, 12.84, 0.48], [8.87, 7.79, 8.71], [13.27, 10.6, 11.81], [2.28, 3.24, 6.76], [5.49, 1.95, 7.81], [8.91, 10.99, 9.82], [1.61, 11.38, 6.37], [5.88, 6.9, 6.67], [5.6, 4.47, 13.24], [10.32, 5.99, 3.6], [12.4, 4.94, 0.24], [6.85, 13.57, 9.81], [11.85, 11.76, 0.87], [3.57, 5.23, 2.12], [3.17, 8.23, 4.25], [0.45, 4.73, 8.69], [6.65, 5.1, 9.54], [9.12, 13.66, 13.0], [6.2, 8.83, 10.17], [12.32, 8.79, 9.05], [3.0, 2.21, 13.7], [3.35, 12.72, 12.12], [2.36, 11.39, 2.91], [7.59, 13.05, 7.31]], "S": [[12.11, 4.85, 8.48], [4.63, 2.75, 12.24], [11.95, 7.54, 10.89], [5.36, 13.07, 2.88], [10.63, 8.46, 7.57], [8.62, 5.6, 8.53], [1.12, 10.22, 1.28], [6.71, 2.87, 9.48], [6.91, 3.73, 1.02], [10.37, 13.56, 0.92], [4.91, 6.1, 8.69], [1.49, 5.32, 6.79], [4.39, 9.23, 2.73], [11.81, 4.46, 12.0], [10.08, 12.5, 11.31], [6.82, 1.08, 6.27], [3.92, 8.21, 6.33], [12.09, 1.07, 4.49], [1.15, 2.69, 12.61], [7.2, 11.43, 5.7], [4.49, 3.33, 6.42], [1.43, 5.58, 10.5], [9.89, 2.95, 6.57], [4.08, 5.97, 0.07], [12.11, 1.42, 10.03], [7.05, 8.85, 7.88], [1.36, 2.05, 5.19], [12.44, 10.9, 9.59], [7.4, 7.39, 1.4], [5.16, 5.56, 3.65], [3.23, 0.03, 0.33], [0.86, 13.31, 3.21]], "Se": [[4.45, 0.2, 9.13], [1.44, 2.52, 8.86], [10.74, 9.72, 0.18], [0.23, 8.05, 7.72], [11.43, 11.3, 3.26], [10.03, 13.09, 7.14], [7.1, 5.63, 11.81], [6.79, 13.78, 13.42], [9.97, 8.33, 3.92], [13.2, 12.04, 6.54], [8.71, 8.63, 10.94], [3.13, 2.91, 2.12], [12.31, 5.44, 4.7], [10.54, 6.2, 1.15], [6.61, 11.32, 10.76], [2.22, 11.04, 8.64], [4.53, 10.7, 13.56], [3.35, 12.79, 5.75], [8.02, 10.93, 2.07], [12.8, 3.15, 1.68], [0.84, 12.7, 11.75], [9.31, 2.07, 12.23], [8.6, 0.72, 3.66], [1.23, 9.73, 4.64], [1.49, 9.06, 11.39], [0.23, 6.65, 0.04], [8.46, 4.65, 4.1], [1.85, 6.49, 3.2]]}}, "density": {"method": "The volume that VASP's r²SCAN+rVV10 gave after the learned potential's quench.", "known_error": "It was about 4% under the measured density in 32 chalcogenide glasses and films.", "g_per_cm3": 3.84}, "thermal_conductivity": {"method": "Calculated by the harmonic theory of Allen and Feldman, in r²SCAN+rVV10 without spin, by our plane-wave PAW DFT code. That relaxed the cell's atoms again at its volume, to 0.003 eV/Å, and found its force constants by perturbation theory, at 300 eV and Γ. They were interpolated to 4×4×4 wavevectors, with the long-ranged forces of the Born charges. A mode's diffusivity sums its couplings to the others by the heat flux, and we gave that sum's delta function a Gaussian's standard deviation of 0.5 meV, which is four spacings of the lower half of the modes. The modes have Bose–Einstein statistics, and the structure is frozen at every temperature. Anharmonicity, the long free paths of sound waves, any electrons' heat and a film's interfaces are left out.", "known_error": "It usually reads low, and it failed its check on changes. For about 35 chalcogenide glasses and films at room temperature, it gave a median of about 0.75 of the measured value, and 0.6 to 1.15 for eight in ten. Most bulk selenides read about 0.7, as did Ge₂Sb₂Te₅, the best-measured film, while one laboratory's films and two Te-rich glasses mostly read high. It followed the changes among bulk Ge–Ga–Se glasses, but among like tellurides it did worse than assuming none. Other temperatures are unchecked, and many such glasses soften or crystallise below 600 K.", "at_300_k_w_per_m_k": 0.196, "along_x_y_and_z_at_300_k_w_per_m_k": [0.195, 0.22, 0.175], "by_temperature_w_per_m_k": {"100 K": 0.168, "150 K": 0.183, "200 K": 0.19, "250 K": 0.194, "300 K": 0.196, "400 K": 0.199, "500 K": 0.2, "600 K": 0.201}}, "dielectric_response": {"method": "Perturbation theory in r²SCAN+rVV10 by our DFT code, on one shifted k-point, with the ions' part from the harmonic modes at Γ. One soft mode can dominate that part in a cell.", "known_error": "These weren't checked against measurements, and defect levels in a quenched cell's gap can inflate them. In 99 chalcogenide cells the electronic constant was a median 6% above that of a method in VASP, and the static one 9%. In this cell, the program warned that the k-points may be too few for this response.", "electronic_dielectric_constant": 7.23, "static_dielectric_constant": 12.2, "mean_born_charges_e": {"Ge": 2.46, "S": -1.74, "Se": -1.52}}, "run_times": ["r²SCAN+rVV10 relaxation, perturbation theory with a field and Allen–Feldman sums in our DFT code (100 atoms): 772 s on 16 vCPUs (AMD EPYC)."]}